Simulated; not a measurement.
{"formula": "Al2CO", "space_group": "R-3m", "property": "infrared spectrum", "method": {"name": "r²SCAN, from the harmonic vibrations at Γ and the Born charges", "program": "dft", "known_error": "In our tests of r²SCAN on 200 measured infrared and Raman lines of 41 crystals, half of the frequencies were within 1.6% and nine in ten within 7%, soft ones worst, but no intensity was compared with a measurement."}, "notes": ["By symmetry, the optical modes are 3A1g + 3Eg, seen in Raman spectra alone; and 4A2u + 4Eu, seen in infrared spectra alone.", "Only a few kinds of bond are examined in naming a mode's motion, so it may also stretch others.", "The lines are at their harmonic, transverse frequencies. Stability away from Γ wasn't calculated. Intensities are areas, averaged over directions and for a mole of the formula as it's written. A relative one has the largest as 100, and is null where symmetry forbids the line. Brackets give the direction of the field that is absorbed. Only the main shares of the kinetic energy are given.", "The remaining notes are on the crystal's structure and ground state.", "The gap in r²SCAN is typically 20 to 30% too narrow, by our tests."], "values": {"infrared_active_lines": 8, "strongest_line_cm-1": 717, "its_intensity_km_per_mol": 2599, "total_intensity_km_per_mol": 5227, "highest_polar_longitudinal_frequency_cm-1": 931, "lines": [{"frequency_cm-1": 154, "symmetry": "Eu (⊥ c)", "relative_intensity": 0, "raman_active": false, "kinetic_energy": "Al 72%, O 22%"}, {"frequency_cm-1": 202, "symmetry": "Eg", "relative_intensity": null, "raman_active": true, "kinetic_energy": "Al 72%, C 25%"}, {"frequency_cm-1": 291, "symmetry": "Eu (⊥ c)", "relative_intensity": 17, "raman_active": false, "kinetic_energy": "Al 93%"}, {"frequency_cm-1": 338, "symmetry": "A2u (∥ c)", "relative_intensity": 0, "raman_active": false, "kinetic_energy": "Al 68%, O 19%"}, {"frequency_cm-1": 365, "symmetry": "Eu (⊥ c)", "relative_intensity": 23, "raman_active": false, "kinetic_energy": "O 58%, Al 41%", "motion": "stretches Al–O"}, {"frequency_cm-1": 384, "symmetry": "A1g", "relative_intensity": null, "raman_active": true, "kinetic_energy": "Al 69%, C 18%"}, {"frequency_cm-1": 401, "symmetry": "Eg", "relative_intensity": null, "raman_active": true, "kinetic_energy": "O 98%", "motion": "stretches Al–O"}, {"frequency_cm-1": 490, "symmetry": "A2u (∥ c)", "relative_intensity": 54, "raman_active": false, "kinetic_energy": "Al 43%, O 33%, C 24%", "motion": "stretches Al–O and Al–C"}, {"frequency_cm-1": 610, "symmetry": "A2u (∥ c)", "relative_intensity": 5, "raman_active": false, "kinetic_energy": "Al 91%"}, {"frequency_cm-1": 688, "symmetry": "A1g", "relative_intensity": null, "raman_active": true, "kinetic_energy": "C 57%, O 42%"}, {"frequency_cm-1": 717, "symmetry": "Eu (⊥ c)", "relative_intensity": 100, "raman_active": false, "kinetic_energy": "C 72%, Al 28%", "motion": "stretches Al–C"}, {"frequency_cm-1": 729, "symmetry": "Eg", "relative_intensity": null, "raman_active": true, "kinetic_energy": "C 74%, Al 26%", "motion": "stretches Al–C"}, {"frequency_cm-1": 741, "symmetry": "A2u (∥ c)", "relative_intensity": 1, "raman_active": false, "kinetic_energy": "C 43%, Al 31%, O 26%", "motion": "stretches Al–C"}, {"frequency_cm-1": 786, "symmetry": "A1g", "relative_intensity": null, "raman_active": true, "kinetic_energy": "O 46%, Al 29%, C 25%", "motion": "stretches Al–O"}]}, "structure": {"cell": {"a": 3.063, "c": 29.256}, "sites": [["Al", "3a", 0, 0, 0], ["Al", "3b", 0, 0, 0.5], ["Al", "6c", 0, 0, 0.2374], ["C", "6c", 0, 0, 0.1225], ["O", "6c", 0, 0, 0.3019]], "relaxed_in": "r²SCAN", "starting_structure": "a calculated one from the Alexandria database"}, "ground_state": {"method": "r²SCAN", "program": "dft", "energy_above_hull_meV_per_atom": 85, "magnetic_order": "none"}, "notes_on_the_results": {"notes": ["The Born charges, as means over directions and each element's atoms, are 2.73 for Al, −3.02 for C and −2.45 for O. A line's dipole needn't follow from the mean Born charges, since their principal values run from 1.90 to 4.23 for Al, from −3.56 to −1.93 for C and from −3.38 to −1.98 for O."]}, "run_times": {"this_property": ["r²SCAN DFPT Γ-point phonons, permittivity and Born charges with their ground state (8 atoms, 338 k-points, further k-points of its own for the field's response): 45 s on 4 vCPUs (Intel Xeon 6975P-C)."]}}